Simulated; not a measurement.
{"formula": "Mn5Sn7", "space_group": "I4mm", "property": "magnetocrystalline anisotropy and orbital moments", "method": {"name": "r²SCAN with spin–orbit coupling, in the projected form, by second variation, summed by tetrahedra, without the spins' canting", "program": "dft", "known_error": "On 20 ferromagnetic metals in our tests, given their measured structures and orders, it had the measured easy direction for 16 and the anisotropy constant within a factor of two for 10, but another order can reverse its sign. r²SCAN has no unique form for spins that can tilt. On 60 random magnets with small cells, in the DFT code but with smearing, older PAW data and coarser k-meshes, the spin–orbit part in its multicollinear form, which we trust less, differed from the projected form's by a median of 21%, and had the other sign for 6."}, "notes": ["The anisotropy is for 0 K, and includes the dipolar energy. We haven't tested the orbital moments against measurements.", "The remaining notes are on the crystal's structure and ground state.", "r²SCAN puts grey tin, the reference for Sn, about 0.1 eV per atom too far below white tin, the metal (against the real difference in Mehl et al., arXiv:2010.07168). So a metal's formation energy can be about 0.1 eV too high for each Sn atom, as our fit to measured intermetallics also finds, with a wide scatter. That changes its energy above the hull only where elemental Sn is a competing phase.", "A non-collinear magnetic order, of which none was calculated, may be lower.", "r²SCAN can give a metal moments that are too large, or that the real one lacks, and can choose the wrong order.", "r²SCAN's large moments on Mn made several metals' volumes over 5% too large in our tests."], "caution": "The crystal's structure or ground state is in some doubt; see the notes after the results.", "structure": {"cell": {"a": 8.767, "c": 6.633}, "sites": [["Mn", "2a", 0, 0, 0], ["Mn", "8d", 0.2267, 0, 0.2991], ["Sn", "2a", 0, 0, 0.5994], ["Sn", "4b", 0, 0.5, 0.043], ["Sn", "8c", 0.2157, 0.2157, 0.9664]], "relaxed_in": "r²SCAN", "starting_structure": "a calculated one from the Alexandria database"}, "values": {"anisotropy_constant_MJ_per_m3": -1.21, "anisotropy_energy_meV_per_magnetic_atom": -0.39, "easy_plane_at_right_angles_to": "c", "direction_is_clear_of_the_k_point_error": true, "field_that_turns_it_out_of_the_plane_T": 6.0, "spin_magnetisation_T": 0.51, "orbital_moments_μB": {"spins along c": {"Mn1": 0.005, "Mn2": 0.028, "Sn1": -0.011}, "spins along a": {"Mn1": 0.012, "Mn2": 0.021, "Sn1": -0.002}}}, "ground_state": {"method": "r²SCAN", "program": "dft", "energy_above_hull_meV_per_atom": 79, "magnetic_order": "ferrimagnetic", "kind_of_order_is_decided_in_this_method": false}, "notes_on_the_results": {"notes": ["In the calculated order, spins are opposed in all of the Mn1–Mn2 pairs at 2.81 Å and in none of the Mn2–Mn2 pairs at 2.81 Å. An element's sites are numbered as they come in the structure. The real crystal's pattern can be another.", "Spin–orbit coupling is added to the collinear state by second variation. In r²SCAN the spin moments within atomic spheres are Mn1 −3.32, Mn2 3.67, Sn1 −0.09, Sn2 −0.07 μB.", "The spins lie in the plane at right angles to c. Along c they cost 0.386 meV per magnetic atom more, so K = −1.21 MJ/m³, to within about 0.02 from the k-points and how they are summed.", "In meV per magnetic atom, the energy along a less that along c is made of −0.319 from spin–orbit coupling in second variation with smearing, −0.013 from removing the smearing and −0.054 from the dipolar fields between the atoms (without a sample's shape). Half the change in each element's spin–orbit energy is Mn +0.069, Sn −0.380. That splits what two elements cause together equally between them, and would add up to the first part if second order were exact.", "Orbital moments are means over a site's atoms, projected on orthogonalised (Löwdin) atomic orbitals, in second variation, and positive where parallel to the atom's spin.", "As a magnet it has no easy axis, and so no magnetic hardness.", "The dipolar part is summed over the spin density of the run without spin–orbit coupling. It leaves out each atom's field on itself, taking an atom to be all the points that lie nearest to it. With touching spheres as the atoms, it would be −0.052 meV per magnetic atom, in place of −0.054.", "In its projected form, r²SCAN sees the spin density only along the direction that is being tested, so a tilt of the spins away from that direction has no exchange field. Symmetry lets the spins cant when they lie along some of these directions. The projected form leaves out the energy of that canting, which can exceed the whole anisotropy, and reverse its sign.", "The finest k-mesh has 5,832 points. The directions' energies are summed on it by tetrahedra, which have no smearing but converge more slowly with the k-mesh. The density, the spin and orbital moments and the elements' shares have a Gaussian smearing of 0.1 eV. The PAW data and the cutoff, of 528 eV, are the defaults of the DFT code.", "The remaining notes are on the crystal's structure and ground state.", "The magnetic order is undecided, since the lowest states are too close to rank with confidence."]}, "run_times": {"this_property": ["r²SCAN single point (12 atoms, 6×6×6 k-mesh, spin-polarised): 80 s on 4 vCPUs (Intel Xeon).", "NumPy and SciPy, dipolar sum over the spin density: 19 s on 4 vCPUs (Intel Xeon).", "r²SCAN single point with force-theorem magnetic anisotropy, continued from the converged state, 2 runs (12 atoms, 6×6×6 k-mesh, spin-polarised): 11 min (12×12×12 k-mesh for the non-self-consistent bands) and 26 min (18×18×18 k-mesh for the non-self-consistent bands) on 4 vCPUs (Intel Xeon).", "Together these used 2.6 vCPU-hours."]}}